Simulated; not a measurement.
{"formula": "AgCl", "space_group": "Fm-3m", "property": "the elastic constants, and the bulk, shear and Young's moduli", "method": {"name": "small strains, starting from the crystal as relaxed in vdW-DF3-opt2", "program": "VASP 6.6.1", "run_in": "vdW-DF3-opt2", "as_run": ["VASP strained the relaxed crystal, in vdW-DF3-opt2."], "in_general": "The cell is strained slightly along each independent direction, its atoms are relaxed, and the elastic constants are read from the stresses, in the ground state's own method and magnetic order. The moduli are Hill's means for a dense polycrystal at 0 K. They say how a perfect crystal gives at first, and nothing of when it yields or breaks. Our DFT code, VASP or ABINIT gives the forces and stresses, and our own scripts fit the constants to them. Outside our DFT code they also relax the atoms, and they correct VASP's stress for its cutoff."}, "notes": ["VASP strained the relaxed crystal, in vdW-DF3-opt2."], "caution": "Some of these results are doubtful; see the notes after them.", "values": {"bulk_modulus_in_GPa": 52, "shear_modulus_in_GPa": 8, "Young's_modulus_in_GPa": 23}, "structure": {"cell": {"a": 5.512}, "sites": [["Ag", "4a", 0, 0, 0], ["Cl", "4b", 0.5, 0.5, 0.5]], "relaxed_in": "vdW-DF3-opt2", "starting_structure": "a measured one from the Crystallography Open Database"}, "notes_on_the_results": {"notes": ["Elastic constants in GPa (atoms relaxed under strains of about 1%): C₁₁ = 74.4, C₁₂ = 41.3, C₄₄ = 4.7.", "A polycrystal, by Hill's mean: bulk modulus 52.3 GPa, shear modulus 8.0 GPa, Young's modulus 23.0 GPa, Poisson's ratio 0.43. The crystal is so anisotropic that the mean is only a rough guide, since Reuss's and Voigt's bounds put the shear modulus between 6.6 and 9.5 GPa."]}, "run_times": {"this_calculation": ["The learned potential PET-OMat, finite-difference Hessian to precondition DFT's relaxation, 2 runs (2 atoms): 1 s each on 4 vCPUs (AMD EPYC).", "VASP, vdW-DF3-opt2 relaxation in a fixed cell for the elastic constants, 2 runs (2 atoms, 11×11×11 k-mesh, 1 step): 31 to 54 s each on 16 vCPUs.", "Together these used 23 vCPU-minutes."]}}